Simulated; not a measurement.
{"formula": "Mg2NiIr5B2", "space_group": "P4/mbm", "property": "relaxed structure and formation energy", "method": {"name": "r²SCAN", "program": "our DFT code", "known_error": "On magnetic metals in our tests, it missed measured formation enthalpies by 0.08 eV per atom and volumes by 2% on average. Its competing phases and elements may have used one too. Put on one zero, their energies agreed within 0.13 meV per atom in nine of ten, but about one magnetic run in fifty ended in another state."}, "notes": ["A learned potential took the relaxation's first steps, and DFT finished it. No distortion of lower symmetry was looked for, except any that an order of spins or orbitals brings, so the crystal may be unstable against one.", "The values with spin–orbit coupling rest on a further run, with no atom moved and the spins started along c. All the others leave it out. In our tests on six compounds, our DFT code and VASP differed by 0.01 eV per atom on average in the coupling's effect on the formation energy.", "The hull is built from a list of measured and predicted phases of these elements, in the same method. Most of those were relaxed by a learned potential and then loosely by DFT, which in a few left the potential's cell as it was.", "In our tests the cohesive energies of 22 transition metals missed by 0.4 eV per atom on average, and a compound carries its elements' errors in proportion.", "The states at the Fermi level are averaged over about 0.1 eV.", "A label such as Ir1 counts that element's sites, in the structure's order.", "Our list of phases has no other structure of this formula, so none was compared.", "r²SCAN can give a metal moments that are too large, or that the real one lacks, and can choose the wrong order."], "caution": "Some of these results are doubtful; see the notes after them.", "structure": {"cell": {"a": 9.326, "c": 2.904}, "sites": [["Mg", "4g", 0.1765, 0.6765, 0], ["Ni", "2a", 0, 0, 0], ["Ir", "2c", 0, 0.5, 0.5], ["Ir", "8j", 0.071, 0.2128, 0.5], ["B", "4g", 0.3729, 0.8729, 0]], "relaxed_in": "r²SCAN", "before_relaxation": {"source": "a calculated one from the Materials Project", "space_group": "P4/mbm", "cell": {"a": 9.343, "c": 2.906}, "sites": [["Mg", "4g", 0.1766, 0.6766, 0], ["Ni", "2a", 0, 0, 0], ["Ir", "2c", 0, 0.5, 0.5], ["Ir", "8j", 0.0707, 0.2125, 0.5], ["B", "4g", 0.3728, 0.8728, 0]]}}, "values": {"formation_energy_eV_per_atom": -0.428, "energy_above_hull_meV_per_atom": 0, "cohesive_energy_eV_per_atom": 6.04, "band_gap_eV": 0.0, "states_at_fermi_level_per_eV_per_atom": 0.37, "unenhanced_sommerfeld_coefficient_mJ_per_K2_per_mol_of_atoms": 0.87, "density_g_per_cm3": 14.33, "volume_Å3_per_atom": 12.63, "magnetic_order": "antiferromagnetic", "kind_of_order_is_decided_in_this_method": false, "net_moment_μB_per_formula_unit": 0.0, "formation_energy_with_spin_orbit_eV_per_atom": -0.411, "band_gap_with_spin_orbit_eV": 0.0, "states_at_fermi_level_with_spin_orbit_per_eV_per_atom": 0.37, "dimensions_of_bonding": 3, "is_polar": false, "nearest_neighbours_Å": {"Ir–B": 2.15, "Ni–Ir": 2.55, "Mg–B": 2.59}, "neighbours": {"Mg": "3 B (1 at 2.59 and 2 at 2.87 Å), 10 Ir (2 at 2.74, 4 at 2.79 and 4 at 2.92 Å) and 2 Mg at 2.90 Å", "Ni": "8 Ir at 2.55 Å and 2 Ni at 2.90 Å", "Ir1": "4 B at 2.22 Å, 4 Mg at 2.74 Å and 6 Ir (4 at 2.76 and 2 at 2.90 Å)", "Ir2": "2 B at 2.15 Å (85° apart), 2 Ni at 2.55 Å, 6 Ir at 2.76 to 2.96 Å and 4 Mg (2 at 2.79 and 2 at 2.92 Å)", "B": "6 Ir (4 at 2.15 and 2 at 2.22 Å) and 3 Mg (1 at 2.59 and 2 at 2.87 Å)"}, "shortest_distances_of_other_pairs_Å": {"Mg–Ni": 3.44}, "lowest_mixture_of_other_formulas": [{"formula": "Mg6Ir11B6", "space_group": "Pmmm", "share_of_atoms": 0.639, "formation_energy_eV_per_atom": -0.522, "structure_is_by_analogy": true}, {"formula": "MgIr7", "space_group": "Fm-3m", "share_of_atoms": 0.189, "formation_energy_eV_per_atom": -0.155, "structure_is_from": "Alexandria"}, {"formula": "Ni3B", "space_group": "Pnma", "share_of_atoms": 0.133, "formation_energy_eV_per_atom": -0.241, "structure_is_from": "the Materials Project"}, {"formula": "MgIr3", "space_group": "Imm2", "share_of_atoms": 0.039, "formation_energy_eV_per_atom": -0.28, "structure_is_by_analogy": true}], "energy_above_that_mixture_meV_per_atom": -22}, "notes_on_the_results": {"notes": ["The formation energy is relative to hcp Mg, ferromagnetic fcc Ni, fcc Ir and α-rhombohedral B.", "The relaxed crystal is itself among the listed phases, one from the Materials Project, and the Materials Project or the COD lists a sample in its space group.", "The magnetic order is undecided, since the lowest states are too close to rank with confidence."]}, "run_times": {"relaxation_and_ground_state": ["Our DFT code, r²SCAN single point, 2 runs (20 atoms): 16 s (162 k-points, light settings) and 21 s (32 k-points, spin-polarised) on 4 vCPUs (AMD EPYC).", "Our DFT code, r²SCAN single point, 14 runs (spin-polarised): from 11 s (20 atoms, 162 k-points, light settings) to 94 s (40 atoms, 176 k-points) on 16 vCPUs (AMD EPYC), summing to 8.0 min.", "Our DFT code, r²SCAN relaxation, 3 runs (spin-polarised): from 24 s (20 atoms, 144 k-points, 5 steps) to 2.8 min (40 atoms, 176 k-points, 4 steps) on 16 vCPUs (AMD EPYC), summing to 3.6 min.", "Our DFT code, r²SCAN single point, 2 runs (spin-polarised, light settings): 80 s (80 atoms, 54 k-points) and 1.8 min (40 atoms, 162 k-points) on 16 vCPUs (AMD EPYC).", "Our DFT code, r²SCAN single point with band energies (40 atoms, 176 k-points, bands at 107 k-points, spin-polarised): 3.0 min on 16 vCPUs (AMD EPYC).", "Our DFT code, r²SCAN single point with density of states (40 atoms, 48 k-points, 384-point k-mesh for the density of states, spin-polarised): 76 s on 16 vCPUs (AMD EPYC).", "Our DFT code, r²SCAN+SOC single point with density of states (40 atoms, 48 k-points, 384-point k-mesh for the density of states): 39 min on 16 vCPUs (AMD EPYC).", "Together these used 15 vCPU-hours."]}}